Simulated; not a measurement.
{"formula": "Ca3Au3Si", "space_group": "C2/m", "property": "relaxed structure and formation energy", "method": {"name": "r²SCAN", "program": "our DFT code", "known_error": "On alloys and other crystals with few anions or none in our tests, it missed measured formation enthalpies by 0.05 eV per atom and volumes by 1.5% on average. Its competing phases and elements may have used any of our builds. Put on one zero, their energies agreed within 0.13 meV per atom in nine of ten, but about one magnetic run in fifty ended in another state."}, "notes": ["A learned potential took the relaxation's first steps, and DFT finished it. No distortion of lower symmetry was looked for, except any that an order of spins or orbitals brings, so the crystal may be unstable against one.", "The values with spin–orbit coupling rest on a further run, with no atom moved. All the others leave it out. In our tests on six compounds, our DFT code and VASP differed by 0.01 eV per atom on average in the coupling's effect on the formation energy.", "The hull is built from a list of measured and predicted phases of these elements, in the same method. Most of those were relaxed by a learned potential and then loosely by DFT, which in a few left the potential's cell as it was.", "In our tests the cohesive energies of 22 transition metals missed by 0.4 eV per atom on average, and a compound carries its elements' errors in proportion.", "The states at the Fermi level are averaged over about 0.1 eV.", "A label such as Ca1 counts that element's sites, in the structure's order.", "The formation energy is relative to fcc Ca, fcc Au and diamond Si.", "Our list of phases has no other structure of this formula, so none was compared."], "values": {"formation_energy_eV_per_atom": -0.755, "energy_above_hull_meV_per_atom": 52, "cohesive_energy_eV_per_atom": 3.78, "band_gap_eV": 0.0, "states_at_fermi_level_per_eV_per_atom": 0.44, "unenhanced_sommerfeld_coefficient_mJ_per_K2_per_mol_of_atoms": 1.04, "density_g_per_cm3": 7.48, "volume_Å3_per_atom": 23.43, "magnetic_order": "none", "formation_energy_with_spin_orbit_eV_per_atom": -0.769, "band_gap_with_spin_orbit_eV": 0.0, "states_at_fermi_level_with_spin_orbit_per_eV_per_atom": 0.46, "dimensions_of_bonding": 3, "is_polar": false, "nearest_neighbours_Å": {"Au–Si": 2.47, "Au–Au": 2.81, "Ca–Au": 3.03}, "neighbours": {"Ca1": "7 Au at 3.10 to 3.30 Å, 4 Si (2 at 3.11, 1 at 3.15 and 1 at 3.38 Å) and 4 Ca (1 at 3.57, 2 at 3.79 and 1 at 3.89 Å)", "Ca2": "7 Au at 3.03 to 3.21 Å and 6 Ca at 3.75 to 3.92 Å", "Ca3": "6 Au (1 at 3.11, 2 at 3.14 and 3 at 3.15 Å), 2 Si at 3.25 Å and 6 Ca at 3.75 to 3.89 Å", "Au1": "3 Si (2 at 2.47 and 1 at 2.77 Å, the nearest two 119° apart), 1 Au at 3.04 Å and 6 Ca at 3.10 to 3.30 Å", "Au2": "2 Au at 2.81 and 2.84 Å and 7 Ca at 3.03 to 3.20 Å", "Au3": "1 Si at 2.57 Å, 1 Au at 2.84 Å and 7 Ca (1 at 3.11, 4 at 3.14 and 2 at 3.21 Å)", "Si": "4 Au (2 at 2.47, 1 at 2.57 and 1 at 2.77 Å) and 6 Ca at 3.11 to 3.38 Å"}, "shortest_distances_of_other_pairs_Å": {"Si–Si": 3.79}, "lowest_mixture_of_other_formulas": [{"formula": "CaAu", "space_group": "P2_1/m", "share_of_atoms": 0.571, "formation_energy_eV_per_atom": -0.853, "structure_is_by_analogy": true}, {"formula": "CaAuSi", "space_group": "Imm2", "share_of_atoms": 0.429, "formation_energy_eV_per_atom": -0.744, "structure_is_from": "OQMD"}], "energy_above_that_mixture_meV_per_atom": 52}, "structure": {"cell": {"a": 10.823, "b": 4.261, "c": 15.104, "beta": 109.61}, "sites": [["Ca", "4i", 0.0287, 0, 0.3902], ["Ca", "4i", 0.1032, 0, 0.9196], ["Ca", "4i", 0.2505, 0, 0.2341], ["Au", "4i", 0.3517, 0, 0.4554], ["Au", "4i", 0.3839, 0, 0.9217], ["Au", "4i", 0.459, 0, 0.7589], ["Si", "4i", 0.2602, 0, 0.606]], "relaxed_in": "r²SCAN", "before_relaxation": {"source": "a calculated one from the Alexandria database", "space_group": "C2/m", "cell": {"a": 10.889, "b": 4.332, "c": 15.134, "beta": 109.98}, "sites": [["Ca", "4i", 0.0298, 0, 0.3904], ["Ca", "4i", 0.1022, 0, 0.9196], ["Ca", "4i", 0.2507, 0, 0.2341], ["Au", "4i", 0.3513, 0, 0.455], ["Au", "4i", 0.3817, 0, 0.9214], ["Au", "4i", 0.4602, 0, 0.7583], ["Si", "4i", 0.2584, 0, 0.6062]]}}, "notes_on_the_results": {"notes": ["No lower state came from starting with parallel spins."]}, "run_times": {"relaxation_and_ground_state": ["The learned potential PET-MAD, first guess at the structure, which DFT may not use (14 atoms): 13 s on 4 vCPUs (AMD EPYC).", "Our DFT code, r²SCAN single point, 2 runs (14 atoms): 14 s (120 k-points, light settings) and 24 s (36 k-points, spin-polarised) on 4 vCPUs (AMD EPYC).", "Our DFT code, r²SCAN single point, 3 runs (14 atoms): from 12 s to 12 s (both of those: 120 k-points, spin-polarised, light settings) on 16 vCPUs (AMD EPYC), summing to 36 s.", "Our DFT code, r²SCAN relaxation (14 atoms, 120 k-points, 4 steps): 16 s on 16 vCPUs (AMD EPYC).", "Our DFT code, r²SCAN single point with band energies (14 atoms, 144 k-points, bands at 236 k-points): 29 s on 16 vCPUs (AMD EPYC).", "Our DFT code, r²SCAN single point with density of states (14 atoms, 98 k-points, 784-point k-mesh for the density of states): 15 s on 16 vCPUs (AMD EPYC).", "Our DFT code, r²SCAN+SOC single point with density of states (14 atoms, 98 k-points, 784-point k-mesh for the density of states): 68 s on 16 vCPUs (AMD EPYC).", "Together these used 47 vCPU-minutes."]}}